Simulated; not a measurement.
{"formula": "Li2LaNpO6", "space_group": "R-3", "property": "Bader charges", "method": {"name": "r²SCAN, with Bader's analysis of the density", "program": "our DFT code", "known_error": "In our tests on over 100 crystals, our DFT code's and VASP's mean charges of an element differed by 0.01 e in the median, and by about 0.3 e at most, in perchlorates, where our DFT code's match a calculation with all the electrons."}, "notes": ["A Bader charge is not an oxidation state: in a salt it's usually smaller, and in an alloy it also counts how the atoms share the space.", "Our own script averages the atoms' charges, and gives any maximum of the density on a bond between two like atoms of a non-metal or metalloid to those atoms.", "The values leave out spin–orbit coupling.", "The remaining notes are on the crystal's structure and ground state.", "Where empty 5f levels set the gap, that in r²SCAN can be far narrower than a hybrid functional's, and we haven't tested it against measurement.", "With spin–orbit coupling a gap in r²SCAN is usually too narrow, so it needn't be nearer the real one than the gap without."], "values": {"mean_charges_e": {"Li": 0.9, "La": 2.25, "Np": 2.92, "O": -1.16}, "mean_basin_volumes_Å3": {"Li": 3.1, "La": 19.8, "Np": 13.1, "O": 16.1}}, "structure": {"cell": {"a": 5.33, "c": 16.504}, "sites": [["Li", "6c", 0, 0, 0.1965], ["La", "3a", 0, 0, 0], ["Np", "3b", 0, 0, 0.5], ["O", "18f", 0.0156, 0.3579, 0.2346]], "relaxed_in": "r²SCAN", "starting_structure": "a calculated one from the Alexandria database"}, "ground_state": {"method": "r²SCAN", "program": "our DFT code", "energy_above_hull_meV_per_atom": 50, "magnetic_order": "none"}, "run_times": {"this_property": ["Our DFT code, r²SCAN single point with Bader charges (10 atoms, 320 k-points): 17 s on 4 vCPUs (Intel Xeon)."]}}